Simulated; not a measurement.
{"formula": "TlCr2Br6", "space_group": "P-31m", "property": "orbital make-up of the electronic states", "method": {"name": "r²SCAN+U+rVV10 (U = 1 eV on Cr), with Löwdin's projections of the states", "program": "our DFT code", "known_error": "In our tests on eleven compounds of Cr to Ni, VASP's U, which acts on other orbitals than our DFT code's, gave the d states 1 to 9 points more of the valence edge, in one made the lowest empty state another band's, and moved the d states' centre up by up to 0.4 eV and the anion's p down by up to 0.6 in the five where those were compared, while another choice of orbitals often changes a share by 10 to 60% of itself."}, "notes": ["Our DFT code projects the states on free atoms' orbitals, made orthogonal by Löwdin's method, and our own script averages over energy, so counts and shares are approximate.", "A shell's centre is the mean energy of the middle 80% of its filled states, over all its element's atoms, and its marks are the means around their 10% and 90% points. Its count includes its share of the bonds, so a formally empty shell has one too.", "Energies are from the Fermi level, and states are counted down to −17 eV. A shell may have gaps between its marks, so its centre is a mean and needn't be a level. Weight in a distant band can pull a mark far out, and the centre too.", "The U lowers the filled states of the shell that it acts on and raises the empty ones, so these figures depend on its size.", "Densities of states are of both spins, and are converged to about 5%, except beside narrow peaks and in dips. Those at the Fermi level are averaged over about 0.1 eV, so beside a steep edge they take in its tail.", "The rest of the states lies in shells that aren't named, such as most elements' outer s, or in no orbital, as between the atoms. Most metals' empty p shells aren't projected on, so their neighbours' counts and shares take in part of that weight.", "These states are calculated without spin–orbit coupling, which would split Br 4p and Tl 6p.", "The remaining notes are on the crystal's structure and ground state.", "r²SCAN+U+rVV10 can choose the wrong magnetic order, or give one to a crystal that really has none."], "caution": "The crystal's structure or ground state is in some doubt; see the notes after the results.", "values": {"filled_shells": {"Tl 6s": {"electrons_per_atom": 2.0, "centre_eV": -4.91, "lower_mark_eV": -6.4, "upper_mark_eV": -1.9}, "Tl 6p": {"electrons_per_atom": 0.8, "centre_eV": null, "lower_mark_eV": null, "upper_mark_eV": -2.3}, "Cr 3d": {"electrons_per_atom": 4.6, "centre_eV": -3.21, "lower_mark_eV": -5.0, "upper_mark_eV": -1.4}, "Br 4p": {"electrons_per_atom": 5.4, "centre_eV": -3.63, "lower_mark_eV": -5.3, "upper_mark_eV": -2.2}}, "states_at_the_fermi_level_per_eV_per_atom": 0.37, "mean_states_per_eV_per_atom_in_ranges_from_the_fermi_level": {"−1.5 to 0 eV": 0.084, "−0.3 to 0 eV": 0.36, "0 to 0.3 eV": 0.37, "0 to 1.5 eV": 0.22}, "shares_at_the_fermi_level_percent": {"Cr 3d": 55, "Br 4p": 38, "Tl 6p": 2, "Tl 6s": 1, "the rest": 4}, "states_at_the_fermi_level_per_eV_per_atom_of_its_element": {"Tl 6s": 0.03, "Tl 6p": 0.072, "Cr 3d": 0.9, "Br 4p": 0.21}}, "structure": {"cell": {"a": 6.692, "c": 7.103}, "sites": [["Tl", "1a", 0, 0, 0], ["Cr", "2d", "1/3", "2/3", 0.5], ["Br", "6k", 0.3701, 0, 0.2926]], "relaxed_in": "r²SCAN+U+rVV10 (U = 1 eV on Cr)", "starting_structure": "a calculated one from the Alexandria database"}, "ground_state": {"method": "r²SCAN+U+rVV10", "program": "our DFT code", "energy_above_hull_meV_per_atom": 57, "magnetic_order": "ferromagnetic", "kind_of_order_is_decided_in_this_method": false}, "notes_on_the_results": {"notes": ["Part of Tl 6p lies far down, among the s bands, which pull its lower mark down to −16.0 eV, and can pull its centre too, which comes out at −6.17 eV, so neither is given as a value.", "Within 1.5 eV of the Fermi level the density of states, per eV and atom and averaged over about 0.1 eV, is highest (0.59) at +0.65 eV. It stays above half of that from +0.48 to +0.88 eV. Within 1.5 eV of the Fermi level it is lowest (0.000) at the upper end of that range.", "The remaining notes are on the crystal's structure and ground state.", "The magnetic order is undecided, since the lowest states are too close to rank with confidence.", "In its magnetic order, a distortion strains the crystal by up to 1.6% and shifts atoms by up to 0.07 Å, which is averaged out in the structure that is given.", "The electrons with a U may settle in several states, and this is the lowest that a search found in this cell.", "The crystal comes out as a metal with its U, which suits insulators: a U favours moments, and an order of charges or orbitals that would open a gap can be missed."]}, "run_times": {"this_property": ["Our DFT code, r²SCAN+U+rVV10 single point with density of states (9 atoms, 180 k-points, 1,440-point k-mesh for the density of states, spin-polarised): 94 s on 16 vCPUs (Intel Xeon)."]}}